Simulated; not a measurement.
{"formula": "LaAg", "space_group": "Pm-3m", "property": "the elastic constants, and the bulk, shear and Young's moduli, in a hybrid", "method": {"name": "small strains in a hybrid, starting from the crystal as relaxed in r²SCAN0", "program": "dft", "run_in": "r²SCAN0", "as_run": ["The DFT code strained the relaxed crystal in r²SCAN0. Its stresses are corrected for a coarse k-mesh by runs of r²SCAN. r²SCAN has next to no gap there, so that correction is rough. With unscreened exchange a metal's shear constants may be further off."], "in_general": "The crystal is strained slightly along each independent direction, in the hybrid that relaxed it and its own magnetic order. Each cell's atoms are relaxed on a coarse k-mesh, and r²SCAN's change of stress on a fine one corrects for that, except in a magnetic or correlated insulator, or where a strain nearly closes r²SCAN's gap. The moduli are Hill's means at 0 K. The DFT code relaxes the crystal and each strained cell's atoms, and gives the stresses. Our own scripts combine them and fit the constants."}, "caution": "Some of these results are doubtful; see the notes after them.", "structure": {"cell": {"a": 3.833}, "sites": [["La", "1a", 0, 0, 0], ["Ag", "1b", 0.5, 0.5, 0.5]], "relaxed_in": "r²SCAN0", "starting_structure": "a calculated one from the Materials Project"}, "values": {"bulk_modulus_in_GPa": 56, "shear_modulus_in_GPa": 25, "Young's_modulus_in_GPa": 64}, "notes_on_the_results": {"notes": ["The DFT code strained the relaxed crystal in r²SCAN0. Its stresses are corrected for a coarse k-mesh by runs of r²SCAN. r²SCAN has next to no gap there, so that correction is rough. With unscreened exchange a metal's shear constants may be further off.", "Elastic constants in GPa (atoms relaxed under strains of about 2%): C₁₁ = 89.0, C₁₂ = 38.8, C₄₄ = 24.3.", "A polycrystal, by Hill's mean: bulk modulus 55.6 GPa, shear modulus 24.6 GPa, Young's modulus 64.3 GPa, Poisson's ratio 0.31.", "With 1,372 k-points on the coarse mesh in place of 864, the bulk and shear moduli are 55.7 and 20.4 GPa, and single strains' stiffnesses move by up to 38%.", "Held at the hybrid's lattice and not its own, and with its atoms relaxed, r²SCAN gives a bulk modulus of 52.6 GPa and a shear modulus of 17.8 GPa."], "on_the_method": {"caveats": ["With 1,372 k-points on the coarse mesh in place of 864, the bulk and shear moduli are 55.7 and 20.4 GPa, and single strains' stiffnesses move by up to 38%."]}}, "run_times": {"this_calculation": ["r²SCAN relaxation in a fixed cell for the elastic constants (2 atoms, 21×21×21 k-mesh, 1 step): 10 s on 4 vCPUs (AMD EPYC).", "r²SCAN relaxation in a fixed cell for the elastic constants, 2 runs (2 atoms, 21×21×21 k-mesh, 1 step): 10 to 19 s each on 16 vCPUs.", "r²SCAN0 relaxation in a fixed cell for the elastic constants, 2 runs (2 atoms, 864 k-points, 1 step): 74 s to 1.7 min each on 16 vCPUs (AMD EPYC).", "r²SCAN single point for the elastic constants, 6 runs (2 atoms): from 3 s (864 k-points) to 44 s (21×21×21 k-mesh) on 4 vCPUs, summing to 87 s.", "r²SCAN0 single point for the elastic constants, 2 runs (2 atoms, 1,372 k-points): 5.2 to 5.4 min each on 16 vCPUs (AMD EPYC).", "Together these used 3.8 vCPU-hours."]}}